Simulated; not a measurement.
{"reaction": "Ta(NtBu)(NMe2)3 + H2O → Ta(NtBu)(NMe2)2(OH) + HNMe2", "what": "Exchange of NMe2 in (tert-butylimido)tris(dimethylamido)tantalum with H2O, in the gas", "ligands": {"NtBu": "tert-butylimido", "NMe2": "dimethylamido", "OH": "hydroxo"}, "about": "Each species is calculated as one uncharged molecule in vacuum, in its lowest form found, whatever its form in a real solid, liquid or vapour. Molecules are chosen to fill series, and some have never been made.", "series": ["Exchange of X in Ta(NtBu)X3 with H2O, in the gas", "Exchange of NMe2 in Ta(NtBu)(NMe2)3 with a co-reactant, in the gas"], "method": {"program": "The DFT code, in Gaussian basis sets, with all electrons and scalar relativity (X2C).", "structures": "Shapes, conformers and spins were searched with the learned potential OrbMol-v2. The lowest few of each spin were then relaxed in PBE0-D3(BJ), which also gave the harmonic vibrations. That used x2c-TZVPPall on C and H, and the energies' basis on other atoms.", "energies": "Single points on those structures, each with a search for lower electronic states, in x2c-TZVPPall (quadruple zeta from K on) with added diffuse functions, and with no counterpoise correction. Open shells are unrestricted, and so is a singlet where that lowers it. Each species has the spin that is lowest in ωB97M-V, which is the main method. ωB97M(2) is a double hybrid.", "CCSD(T)": "On restricted Hartree–Fock orbitals, in x2c-TZVPPall, plus MP2's change on going to x2c-QZVPPall with added diffuse functions. Hf to Hg instead have cc-pwCVTZ-PP and cc-pwCVQZ-PP, with core potentials. The valence is correlated, with any shells just under it, and the rest is frozen. It isn't extrapolated to a complete basis.", "thermal_terms": "An ideal gas at 1 bar, of rigid rotors with PBE0-D3(BJ)'s unscaled harmonic vibrations. The entropy of modes under about 100 cm⁻¹ is damped by Grimme's formula. Only one conformer counts, so entropies and free energies of floppy molecules are rough. All the methods share these terms, and the spin–orbit shift.", "charges_and_bond_orders": "Intrinsic charges and spin populations come from the DFT code's own form of intrinsic atomic orbitals, and bond orders are Wiberg–Mayer indices in similar orbitals.", "spin_orbit_coupling": "Its shift is that of self-consistent two-component PBE0, in a triple-zeta basis with spin–orbit core potentials on heavy atoms. A light degenerate radical has its first-order lowering instead, and a free F, Cl or Br atom has its hydride's shift plus that lowering (an atom's from the DFT code's built-in PBE atom)."}, "check_against_measurements": "This reaction counts as unchecked, as the check had too few cases like it. On 30 measured exchange enthalpies (nearly all the mean, per ligand, of replacing all of a centre's halides, methyls or hydrides with HF or water), ωB97M-V is off by a mean of 5 kJ/mol (11%), and passes the marks that were set beforehand.", "check_of_the_search": "Of 139 random reactions that were searched again, with 2.5 times the effort and other random starts, 0 of 263 species and 2 of 32 saddles came out over 4 kJ/mol lower. The largest fall in a barrier was 41 kJ/mol (13%). The reaction enthalpies moved by a mean of 0.1 kJ/mol (0.04%). That leaves out 1 whose repeat hadn't ended.", "products_less_reactants": {"enthalpy_at_298_K_kJ_per_mol": {"ωB97M-V": -47.9, "PBE0-D3(BJ)": -44.0, "r²SCAN-D4": -49.1, "ωB97M(2)": -43.1, "CCSD(T)": -43.0}, "agreement": "The 5 values agree on its sign. They span 6 kJ/mol, or 13% of ωB97M-V's.", "its_parts_kJ_per_mol": {"ωB97M-V electronic energy": -50.9, "spin–orbit shift": 0.4, "PBE0-D3(BJ) zero-point energy": 6.3, "heating to 298 K": -3.8}, "PBE0-D3(BJ)_entropy_at_298_K_J_per_mol_K": 34, "ωB97M-V_Gibbs_energy_at_1_bar_kJ_per_mol": {"298 K": -58, "500 K": -66, "700 K": -75}, "D3(BJ)_dispersion's_part_of_PBE0's_value_kJ_per_mol": 14.0}, "barrier": {"path": "One step, in the reactant's spin, in which one molecule of the co-reactant binds to the centre, and passes a hydrogen to the leaving ligand's donor atom. No other mechanism was searched, and one may be faster. Any complex of the two reactants isn't calculated here. Where a Lewis acid meets a base such as NH3 or H2O, the barrier from their complex can be higher by 100 kJ/mol or more.", "search": "It's the lowest found in 48 tries with the learned potential OrbMol-v2, refined in PBE0-D3(BJ). Only the potential's own saddle, which lies close by, was followed downhill to both sides.", "check_against_measurements": "This kind of step is unchecked, as the check had no such case. A check on 9 measured activation energies (of β-hydride elimination from alkyls of B, Al and Ga, and of the decay of SiH4, Si2H6 and GeH4) missed its marks, as only 5 gave a saddle in PBE0. With ωB97M-V added for such saddles, 9 of the same cases give one, and ωB97M-V is off by a mean of 10 kJ/mol (6.3%), and most on Si2H6, whose saddle lies under its products. Its changes between like molecules are 83% off, and too few are clear for a verdict.", "notes": ["The saddle lies below the separate reactants, which first bind to each other."], "from_the_separate_reactants_to_the_saddle_without_tunnelling": {"enthalpy_at_298_K_kJ_per_mol": {"ωB97M-V": -8.9, "PBE0-D3(BJ)": -11.8, "r²SCAN-D4": -18.5, "ωB97M(2)": -10.1, "CCSD(T)": -10.1}, "agreement": "The 5 values agree on its sign. They span 10 kJ/mol, or 109% of ωB97M-V's.", "its_parts_kJ_per_mol": {"ωB97M-V electronic energy": -5.1, "spin–orbit shift": 0.6, "PBE0-D3(BJ) zero-point energy": 1.7, "heating to 298 K": -6.0}, "PBE0-D3(BJ)_entropy_at_298_K_J_per_mol_K": -155, "ωB97M-V_Gibbs_energy_at_1_bar_kJ_per_mol": {"298 K": 37, "500 K": 69, "700 K": 101}, "D3(BJ)_dispersion's_part_of_PBE0's_value_kJ_per_mol": -15.0}, "saddle_in_PBE0-D3(BJ)": {"imaginary_wavenumber_cm⁻¹": 492, "breaking": [{"bond": "O–H", "length_Å": 1.107, "order": 0.5}, {"bond": "Ta–N", "length_Å": 2.155, "order": 0.58}], "forming": [{"bond": "N–H", "length_Å": 1.42, "order": 0.32}, {"bond": "Ta–O", "length_Å": 2.294, "order": 0.31}], "moving_hydrogen's_intrinsic_charge_e": 0.35, "centre's_intrinsic_charge_e": 1.43, "atoms_Å": "Ta 0.000 0.000 0.000; C -1.020 -2.299 -3.006; C -1.791 -1.976 -1.726; C -3.199 -1.497 -2.084; C -1.877 -3.225 -0.850; N -1.103 -0.939 -1.021; H -0.946 -1.410 -3.637; H -1.520 -3.084 -3.578; H -0.011 -2.636 -2.762; H -3.746 -2.265 -2.635; H -3.147 -0.597 -2.700; H -3.760 -1.256 -1.180; H -2.403 -3.001 0.079; H -2.410 -4.030 -1.363; H -0.875 -3.577 -0.598; C 1.308 -2.221 1.511; N 1.570 -1.028 0.738; C 2.983 -0.860 0.512; H 1.814 -2.183 2.486; H 0.239 -2.342 1.696; H 1.664 -3.124 0.994; H 3.183 0.035 -0.074; H 3.411 -1.717 -0.030; H 3.526 -0.781 1.465; C 0.395 2.996 0.274; N -0.213 2.047 -0.639; C -1.496 2.516 -1.117; H 1.370 2.633 0.617; H -0.227 3.177 1.160; H 0.568 3.963 -0.215; H -1.903 1.813 -1.843; H -2.225 2.616 -0.302; H -1.399 3.500 -1.596; C -2.433 -0.155 1.922; N -1.044 0.148 1.687; C -0.409 0.653 2.884; H -2.893 -0.537 1.013; H -2.544 -0.909 2.715; H -2.991 0.735 2.245; H 0.653 0.846 2.715; H -0.874 1.585 3.231; H -0.483 -0.074 3.705; O 1.490 0.679 -1.606; H 0.769 1.515 -1.516; H 1.384 0.200 -2.429"}}, "rates": {"method": "Transition-state theory for this one path, with no tunnelling or recrossing, for a free precursor molecule in 100 Pa of the co-reactant. It's capped where the step or its reverse would outrun the collisions of hard spheres 5 Å across. Where the two bind by over about 90 kJ/mol, most of the precursor can be held as their complex, and reacts more slowly than this. It's the forward rate alone, in the high-pressure limit, so a small molecule at a reactor's pressure can be far slower, and a surface far faster. The rates aren't checked against measurements, and an error of 10 kJ/mol changes one 8-fold at 300 °C. The methods share their entropies, whose error can be tenfold too, and isn't in the spread.", "200 °C": {"log10_of_the_rate_per_s": {"ωB97M-V": 2.8, "PBE0-D3(BJ)": 3.1, "r²SCAN-D4": 3.9, "ωB97M(2)": 2.9, "CCSD(T)": 3.0}, "spread_across_methods_in_powers_of_ten": 1.1, "in_ωB97M-V": {"set_by": "the saddle", "ΔH_kJ_per_mol": -9, "log10_of_the_prefactor_of_exp(−ΔH/RT)_per_s": 1.8}}, "300 °C": {"log10_of_the_rate_per_s": {"ωB97M-V": 2.7, "PBE0-D3(BJ)": 3.0, "r²SCAN-D4": 3.6, "ωB97M(2)": 2.8, "CCSD(T)": 2.8}, "spread_across_methods_in_powers_of_ten": 0.9, "in_ωB97M-V": {"set_by": "the saddle", "ΔH_kJ_per_mol": -9, "log10_of_the_prefactor_of_exp(−ΔH/RT)_per_s": 1.9}}, "400 °C": {"log10_of_the_rate_per_s": {"ωB97M-V": 2.7, "PBE0-D3(BJ)": 2.9, "r²SCAN-D4": 3.4, "ωB97M(2)": 2.7, "CCSD(T)": 2.8}, "spread_across_methods_in_powers_of_ten": 0.7, "in_ωB97M-V": {"set_by": "the saddle", "ΔH_kJ_per_mol": -8, "log10_of_the_prefactor_of_exp(−ΔH/RT)_per_s": 2.0}}}, "species": [{"species": "Ta(NtBu)(NMe2)3", "name": "(tert-butylimido)tris(dimethylamido)tantalum", "formula": "C10H27N4Ta", "spin": "singlet", "starts_relaxed": {"by the learned potential": 40, "by DFT, until clearly higher": 2}, "in_PBE0-D3(BJ)": {"bonds_to_the_centre": [{"ligand": "NtBu", "count": 1, "distances_Å": {"Ta–N": 1.77}, "bond_order": 2.04, "relaxed_force_constant_N_per_m": 739, "ligand's_intrinsic_charge_e": -0.42}, {"ligand": "NMe2", "count": 3, "distances_Å": {"Ta–N": 1.995}, "bond_order": 0.92, "relaxed_force_constant_N_per_m": 334, "ligand's_intrinsic_charge_e": -0.32}], "angles_degrees": {"N–Ta–N": [109, 110]}, "centre's_charge_e": {"intrinsic": 1.39, "Bader": 2.56}, "dipole_moment_D": 1.49, "highest_filled_level_eV": -5.67, "orbital_gap_eV": 5.37, "zero_point_energy_kJ_per_mol": 975.5, "entropy_at_298_K_J_per_mol_K": 642, "strongest_harmonic_infrared_bands_[cm⁻¹,km/mol]": [[993, 349], [1296, 214], [1348, 381], [2973, 636], [3010, 238]], "atoms_Å": "Ta 0.000 0.000 0.000; C -1.579 -1.748 -3.206; C -1.456 -2.238 -1.763; C -2.850 -2.506 -1.194; C -0.635 -3.526 -1.729; N -0.805 -1.238 -0.975; H -2.157 -0.823 -3.243; H -2.077 -2.494 -3.831; H -0.589 -1.553 -3.624; H -3.369 -3.270 -1.777; H -3.447 -1.592 -1.213; H -2.776 -2.849 -0.161; H -0.540 -3.887 -0.703; H -1.109 -4.308 -2.328; H 0.366 -3.347 -2.126; C 2.385 -1.965 0.355; N 1.836 -0.636 0.449; C 2.827 0.326 0.871; H 2.770 -2.307 1.326; H 1.623 -2.668 0.024; H 3.221 -2.004 -0.358; H 2.416 1.340 0.899; H 3.684 0.350 0.183; H 3.214 0.099 1.874; C 0.323 2.935 -0.370; N 0.094 1.688 -1.059; C -0.108 1.885 -2.472; H 0.434 2.784 0.709; H -0.515 3.632 -0.508; H 1.234 3.437 -0.728; H -0.289 0.933 -2.967; H -0.968 2.542 -2.666; H 0.770 2.353 -2.939; C -2.407 -0.115 1.968; N -1.057 0.290 1.666; C -0.423 0.926 2.796; H -2.859 -0.601 1.106; H -2.436 -0.818 2.813; H -3.030 0.748 2.242; H 0.616 1.192 2.576; H -0.944 1.848 3.090; H -0.401 0.263 3.672"}}, {"species": "H2O", "name": "water", "formula": "H2O", "smiles": "O", "spin": "singlet"}, {"species": "Ta(NtBu)(NMe2)2(OH)", "name": "(tert-butylimido)bis(dimethylamido)(hydroxo)tantalum", "formula": "C8H22N3OTa", "spin": "singlet", "starts_relaxed": {"by the learned potential": 40, "by DFT, until clearly higher": 2}, "in_PBE0-D3(BJ)": {"bonds_to_the_centre": [{"ligand": "NtBu", "count": 1, "distances_Å": {"Ta–N": 1.767}, "bond_order": 2.05, "relaxed_force_constant_N_per_m": 754, "ligand's_intrinsic_charge_e": -0.42}, {"ligand": "NMe2", "count": 2, "distances_Å": {"Ta–N": 1.984}, "bond_order": 0.95, "relaxed_force_constant_N_per_m": 349, "ligand's_intrinsic_charge_e": -0.31}, {"ligand": "OH", "count": 1, "distances_Å": {"Ta–O": 1.926}, "bond_order": 0.88, "relaxed_force_constant_N_per_m": 349, "ligand's_intrinsic_charge_e": -0.43}], "angles_degrees": {"N–Ta–N": [107, 111], "N–Ta–O": [109, 115]}, "centre's_charge_e": {"intrinsic": 1.46, "Bader": 2.62}, "dipole_moment_D": 0.44, "highest_filled_level_eV": -5.94, "orbital_gap_eV": 5.61, "zero_point_energy_kJ_per_mol": 795.4, "entropy_at_298_K_J_per_mol_K": 593, "strongest_harmonic_infrared_bands_[cm⁻¹,km/mol]": [[991, 176], [1299, 145], [1350, 360], [2979, 440], [3127, 166]], "atoms_Å": "Ta 0.000 0.000 0.000; C -0.993 2.067 -3.283; C -0.971 2.448 -1.803; C -0.072 3.668 -1.603; C -2.389 2.773 -1.335; N -0.455 1.353 -1.041; H -1.624 1.190 -3.439; H 0.016 1.832 -3.629; H -1.383 2.887 -3.890; H -0.039 3.946 -0.548; H -0.443 4.522 -2.174; H 0.945 3.448 -1.934; H -3.037 1.905 -1.467; H -2.808 3.608 -1.901; H -2.384 3.040 -0.276; C 2.417 1.764 0.889; N 1.613 0.575 1.002; C 2.138 -0.346 1.984; H 2.479 2.294 1.850; H 3.446 1.524 0.584; H 1.991 2.439 0.151; H 1.495 -1.226 2.092; H 3.143 -0.701 1.719; H 2.198 0.122 2.976; C 0.484 -1.598 -2.638; N 0.408 -1.524 -1.202; C 0.741 -2.783 -0.574; H 0.217 -0.641 -3.080; H 1.497 -1.863 -2.973; H -0.199 -2.364 -3.033; H 1.772 -3.090 -0.793; H 0.638 -2.727 0.514; H 0.072 -3.585 -0.913; O -1.352 -0.544 1.259; H -2.232 -0.220 1.436"}}, {"species": "HNMe2", "name": "dimethylamine", "formula": "C2H7N", "smiles": "CNC", "spin": "singlet"}], "run_times": ["search over shapes, conformers and spins, with the learned potential OrbMol-v2, 4 runs (3 to 42 atoms): 13 to 550 s each on 4 vCPUs (AMD EPYC).", "PBE0-D3(BJ) relaxations and vibrations, in the DFT code, 2 runs (35 to 42 atoms): 636 to 790 s each on 16 vCPUs (AMD EPYC).", "single points in four functionals, with PBE0's charges and bond orders, in the DFT code, 3 runs (35 to 45 atoms): 242 to 510 s each on 16 vCPUs (AMD EPYC).", "PBE0-D3(BJ) relaxations and vibrations, in the DFT code, 2 runs (3 to 10 atoms): 7 to 17 s each on 4 vCPUs (AMD EPYC).", "single points in four functionals, with PBE0's charges and bond orders, in the DFT code, 2 runs (3 to 10 atoms): 13 to 28 s each on 4 vCPUs (AMD EPYC).", "PBE0 single points without and with spin–orbit coupling, in the DFT code, 3 runs (35 to 45 atoms): 26 to 57 s each on 16 vCPUs (AMD EPYC).", "CCSD(T) in a triple-zeta basis, and MP2 in a quadruple-zeta one, in the DFT code, 3 runs (35 to 45 atoms): 73 to 263 s each on one H200.", "PBE0 single points without and with spin–orbit coupling, in the DFT code, 2 runs (3 to 10 atoms): 3 to 4 s each on 4 vCPUs (AMD EPYC).", "CCSD(T) in a triple-zeta basis, and MP2 in a quadruple-zeta one, in the DFT code (3 atoms): 3 s on 4 vCPUs (AMD EPYC).", "CCSD(T) in a triple-zeta basis, and MP2 in a quadruple-zeta one, in the DFT code (10 atoms): 11 s on 8 vCPUs (AMD EPYC).", "search for the saddle point, with the learned potential OrbMol-v2 (45 atoms): 1,441 s on 4 vCPUs (Intel Xeon).", "PBE0-D3(BJ) saddle search and vibrations, in the DFT code (45 atoms): 731 s on 16 vCPUs (AMD EPYC)."]}